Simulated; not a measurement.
{"formula": "Na2PtS2", "space_group": "Cmc2_1", "property": "dielectric response", "method": {"name": "r²SCAN perturbation theory, at 0 K", "program": "dft", "known_error": "In our tests against measurements, in r²SCAN, electronic permittivities over 5, in transition metals' compounds, were typically 16% too high (12 crystals), and static ones under 20 in those compounds were 13% off (10, mostly measured at room temperature)."}, "notes": ["In our tests on crystals that have gaps under 1.5 eV and no Pb or Bi, the electronic permittivity was up to 40% off.", "The indices and the reflectance, at normal incidence, hold well below the gap and above the vibrations, and the polarisability is by Clausius and Mossotti's relation. A single permittivity is a mean over directions, and the single index and the reflectance follow from the mean electronic permittivity. The principal indices are listed lowest first, and the birefringence is their spread.", "Tensors have x along a and y in the plane of a and b, and a Born tensor is that of the atom at its site's listed position, with a row for each direction of the field. An element's sites are numbered in the structure's order.", "The listed frequencies are harmonic, at Γ and transverse, with each degenerate set given once. Stability away from Γ wasn't calculated.", "The static permittivity is for a cell that keeps its shape, so it leaves out any part from a piezoelectric strain.", "The values leave out spin–orbit coupling.", "The remaining notes are on the crystal's structure and ground state.", "The gap in r²SCAN is typically 20 to 30% too narrow, by our tests."], "caution": "Some of these results are doubtful; see the notes after them.", "values": {"static_permittivity": 10.5, "electronic_permittivity": 5.69, "ionic_permittivity": 4.84, "refractive_index": 2.38, "principal_refractive_indices": [2.045, 2.171, 2.857], "birefringence": 0.812, "reflectance_below_the_gap": 0.167, "electronic_polarisability_Å3_per_formula_unit": 14.6, "static_permittivity_tensor": [[14.0, 0, 0], [0, 7.39, 0], [0, 0, 10.2]], "electronic_permittivity_tensor": [[8.16, 0, 0], [0, 4.18, 0], [0, 0, 4.71]], "born_charges_e": [{"site": "Na1", "mean": 1.14, "tensor": [[0.98, 0, 0], [0, 1.38, 0.28], [0, 0, 1.06]]}, {"site": "Na2", "mean": 1.27, "tensor": [[1.17, 0, 0], [0, 1.3, -0.19], [0, 0.07, 1.34]]}, {"site": "Pt", "mean": 0.52, "tensor": [[2.38, 0, 0], [0, -0.66, -0.6], [0, -0.57, -0.17]]}, {"site": "S1", "mean": -1.46, "tensor": [[-2.23, 0, 0], [0, -1.03, -0.05], [0, -0.17, -1.12]]}, {"site": "S2", "mean": -1.47, "tensor": [[-2.3, 0, 0], [0, -0.99, 0], [0, -0.14, -1.12]]}], "infrared_active_frequencies_cm-1": [47, 66, 89, 103, 109, 114, 125, 127, 156, 166, 169, 173, 189, 206, 226, 232, 302, 304, 311, 312, 353, 356], "permittivity_that_each_adds": [0.05, 0.01, 0.43, 0.94, 0.0, 1.11, 0.4, 0.38, 0.02, 0.19, 0.0, 0.01, 0.0, 0.05, 0.39, 0.1, 0.11, 0.23, 0.04, 0.37, 0.0, 0.0], "other_optical_frequencies_cm-1": [29, 99, 125, 305, 312], "highest_polar_longitudinal_frequency_cm-1": 357}, "structure": {"cell": {"a": 3.56, "b": 10.368, "c": 10.844}, "sites": [["Na", "4a", 0, 0.0676, 0], ["Na", "4a", 0, 0.3282, 0.2156], ["Pt", "4a", 0, 0.3647, 0.8772], ["S", "4a", 0, 0.0506, 0.2593], ["S", "4a", 0, 0.2198, 0.4955]], "relaxed_in": "r²SCAN", "starting_structure": "a calculated one from the Materials Project"}, "ground_state": {"method": "r²SCAN", "program": "dft", "energy_above_hull_meV_per_atom": 0, "magnetic_order": "none"}, "notes_on_the_results": {"notes": ["The k-mesh may be coarse for the vibrations. It wasn't refined further, since a small error in their forces would change the static permittivity by under 4%.", "Of the 4.84 that the ions add to the mean permittivity, 1.11 comes from the vibration at 114 cm⁻¹ (kinetic energy 84% Na and 11% Pt), 0.94 from that at 103 cm⁻¹ (92% Na) and 0.43 from that at 89 cm⁻¹ (51% S and 45% Na). The polar vibrations' mean frequency, weighted by what each adds and taken over inverse squares, is 125 cm⁻¹. That leaves out those under 89 cm⁻¹, which together add only 0.06.", "The lowest optical vibration's kinetic energy is 69% Pt and 21% S, and the highest one's 97% S."]}, "run_times": {"this_property": ["r²SCAN DFPT Γ-point phonons, permittivity and Born charges with their ground state (10 atoms, 80 k-points, further k-points of its own for the field's response): 40 s on 16 vCPUs (AMD EPYC)."]}}